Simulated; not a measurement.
{"title": "Selective deposition: Ru(chd)(CO)₃ [tricarbonyl(1,3-cyclohexadiene)ruthenium] on a layer of the inhibitor hexyne [3-hexyne] on bare TiN(100)", "layer": {"each_molecule_binds_by": "hexyne → C₆H₉* + ½ H₂", "molecules_in_the_full_cell": 5, "molecules_per_nm2": 2.8, "note": "The layer is taken as given here, whether or not it would form and last at a process's temperature."}, "notation": "A star marks what is bound to the surface, and an inhibitor's group is written as its formula in square brackets.", "series": [{"series": "Selective deposition: Ru(chd)(CO)₃ [tricarbonyl(1,3-cyclohexadiene)ruthenium] on a layer of hexyne [3-hexyne] on each surface", "what_changes": "the surface"}, {"series": "Selective deposition: each precursor on a layer of hexyne [3-hexyne] on bare TiN(100)", "what_changes": "the precursor"}, {"series": "Selective deposition: Ru(chd)(CO)₃ [tricarbonyl(1,3-cyclohexadiene)ruthenium] on a layer of each inhibitor on bare TiN(100)", "what_changes": "the inhibitor"}], "method": {"slab": "The slab was cut from the bulk crystal, with 4 atomic layers. The lowest 2 are held at the bulk's places. Its pattern was then repeated in a wider cell. Learned potentials proposed the layer's packing. For this record DFT relaxed all but the 80 held atoms of the slab's 235 (Ti₈₀C₃₀H₄₅N₈₀), in a periodic cell of 13.36 by 13.36 Å at 90° (1.78 nm²) that is 30 Å high. Those atoms and that height are the full layer's.", "dft": "Plane-wave PAW DFT, with a cutoff of 540 eV (around which the plane waves fade out), a 2×2 mesh of k-points shifted from Γ by 0.5 and 0.5 of a step, Gaussian smearing of 0.2 eV and a dipole correction. Each gas is one molecule in a box, at the same cutoff. Structures were converged on r²SCAN+rVV10's own forces, to 0.05 eV/Å, or at worst 0.1, unless a doubt says otherwise, by our optimiser, in which a learned potential only chooses the next point. Each energy is then a single point with a search for lower electronic states, magnetic ones included. The values in optB88-vdW and rev-vdW-DF2 are such single points on r²SCAN+rVV10's structures, and not those methods' own minima or saddles.", "search": "The structures were proposed by the potential PET-MAD (PET-MAD-S 1.6, learned from r²SCAN without spin), with D3(BJ) added. For binding, the whole precursor was dropped on the layer from up to 40 starts, and the lowest were briefly annealed with the layer. A reaction's own start counts as bound too, unless the potential's way in to it has a hump that would hinder it. A lower start behind such a hump is noted, or listed as a reaction if it binds by over 1.8 eV. Each search's energies count from the lowest, in DFT, of a few forms of the layer alone, among them any lower one that it had itself made. These reactions were searched, unless a note says otherwise: the sort that is fastest on the clean face and up to two others, at the roomiest places that the layer leaves, and the likeliest of a few sorts of attack on the inhibitor. For each, the precursor was lowered into the layer from up to 40 starts, held with its bonds half made, and annealed. The lowest structures were climbed to saddles, or scanned along those bonds. Where the top was low, the precursor was also drawn back out by stages, to look for a higher point on its way in. DFT then converged the best path's top and its products, but didn't follow the path between them. A saddle has a negative curvature in DFT along the reacting bonds, and may have soft unstable motions besides. Where none was reached, the top is a structure that springs held, without the springs' energy, which can lie above or below the true saddle. Where the way in has a top too, the values are for the one whose free energy at 500 K is estimated to be higher, and each rate takes whichever is higher by its own method and temperature. A second learned potential also annealed some of the best structures, and its structure is used where DFT found that clearly lower. A lower pose or path, or another reaction altogether, may exist.", "warnings": "The optimiser's points go through the program's interface for dynamics, which can warn of a trajectory's energy whenever the search jumps to an unrelated structure. A real change of electronic state at a given structure shows against its single point, and is then listed as a doubt.", "states": "All of these are r²SCAN+rVV10's, unless a key names another method. An atom's number is its place in the cell, and a bonded neighbour is any atom within about 1.3 times the sum of the covalent radii, which at a saddle can be a mere contact. Energies count from the surface before the step, with any arriving gas far away. Atoms' moments are Hirshfeld's. The dipole is the whole cell's, and is positive where its positive end is on top. The room above a site is the mean distance to the inhibitors' nearest heavy atom from points 1.5, 3 and 4.5 Å above it, each counted up to 6 Å. Positions are those of the precursor and the atoms that hold it, with the vacuum along +z.", "rates": "Rates are by transition-state theory, from each named method's energies on r²SCAN+rVV10's structures, with a value for each temperature. The spread is the range of the methods' logarithms. rev-vdW-DF2 and optB88-vdW are close kin, so their agreement shows little. Gases are ideal, with their translation, rigid rotation, symmetry number and spin. Estimated vibrations come from a rule of ours, which turns a gas's rigid motions into soft vibrations and is fitted to calculated ones, so their prefactors are only typical ones. On 919 calculated states, most of them outside that fit, it misses the free energy's thermal part by 12% on average (about 13-fold in a rate at 280 °C), and by far more with bulky ligands, so it's shifted to match a like calculated state where there is one. For a bulky precursor that is bonded or reacting on an insulator's layer, that shift instead comes from fits of ours to how tightly its structure is held, made on about 4,000 calculated states. With each face left out in turn, they miss those states' thermal part by 5% on average (about threefold in a rate at 250 °C). They're less sure in the most crowded states, and at a top that is no saddle. On a conductor's layer the same fits are used, and are less sure, since they were made on insulators. They're corrected there by half of their mean miss on the clean face, for that precursor or else for others. Every site is taken to cover 0.2 nm², to match the calculated one, to ignore its neighbours and to trap each molecule that strikes it while it's empty. Desorption follows from that by detailed balance. “At once” marks a constant over kT/h, about 10¹³ s⁻¹, where this theory fails and no spread is given. A reaction's rate is how fast an unreacted site is converted for good, if that were its only reaction. A product can fall back until its by-product leaves, or until a further step uses it up, which is assumed to take a second. Only the time that a site spends unreacted is counted, so a rate can exceed that step's. The rate includes the wait for a molecule, so it can't exceed the collisions, and methods that all reach that limit may still differ on the barrier. Tunnelling, other conformers and a weakly bound molecule's free gliding are left out, so the spread isn't the whole error. These are single steps on an ideal face, and not rates of growth."}, "known_errors": ["This method's transition states missed our check against measurements: r²SCAN+rVV10 put 18 of 19, mostly of small molecules on silicon and metals, lower against the gas than experiments do, and was off by 0.38 eV on average (76% of their mean size, or 3.7 decades in a rate at 250 °C), and rev-vdW-DF2 by 0.30 eV (59%). A second check judged r²SCAN+rVV10's mean errors by pass marks that we fixed beforehand. Its measurements are mostly of small molecules, and its desorptions mostly of weakly bound ones, near 200 K. The 55 free-energy barriers to desorption from metals were 22% off, mostly too high, which passes, but is no better than guessing one value for all (rev-vdW-DF2 was 30% off, mostly too low, and misses). Without Au and Ag r²SCAN+rVV10's error is 32%, which would miss. The 31 on bare oxides and graphite were 18% off, which passes (rev-vdW-DF2 was 29% off, and misses). The 20 prefactors of desorption were 1.5 decades off, mostly too high, which only just passes, but is no better than guessing one value for all. The 16 free-energy barriers to a first reaction on metals were 26% off, mostly too low, which misses (rev-vdW-DF2 was 26% off, mostly too low, and misses). The 14 free-energy barriers to a layer's decomposition on metals were 51% off, mostly too high, which misses, and is no better than guessing one value for all (rev-vdW-DF2 was 50% off, and misses). The worst was four times too high, in a perfect layer that left its fragments no free site, and 3 more layers gave no value. The 10 chances that a precursor reacts at a collision were 4.2 decades off, too high in 8, which misses, and is no better than guessing one value for all (rev-vdW-DF2 was 4.0 decades off, too high in 8, and misses). About half of those references are our estimates from the dose that saturates a face, whereas the calculation is for its best site. The 12 chances that H₂ or CH₄ reacts at a collision with a metal were 1.6 decades off, too high in 12, which passes (rev-vdW-DF2 was 1.0 decades off, too high in 10, and passes). The 43 full layers' densities were 27% off, which misses. On metals the outcome was right for 42 of 43 molecules that react on heating, and 18 of 27 that leave whole, which misses. Another 5 of its slowest cases hadn't ended. No rate was checked for a precursor of Mo, Ru or Hf, on a native oxide, or for any precursor on a layer.", "The layer is one packing in a small periodic cell, on an ideal slab, and a missing molecule repeats in every cell. A real layer has a range of gaps, and boundaries and dirt, and can spread aside to make room. A co-reactant can also change it, as by hydrolysing a silane's remaining ligands. So these numbers don't say whether a real film grows. No barrier in a layer has been checked against a measurement.", "Forty cases on layers were searched again, from another seed and with twice the effort. In r²SCAN+rVV10, 76 bound states moved by 0.06 eV on average (5% of the binding), and three were lower by 0.2 to 0.9 eV. 126 reactions' tops moved by 0.15 eV (13% of their mean distance from the gas's level): 12 were lower by 0.2 to 1.3 eV, and 14 higher by 0.2 to 1.0. So the fastest rate at 250 °C moved over a hundredfold on 17 of 75 faces. Both searches share their potentials and their rules for sites, and can miss the same path.", "Outside the rates, energies are electronic ones, extrapolated to no smearing, with no zero-point, thermal or entropy terms and no spin–orbit coupling. They hold for this slab and coverage, and the slab's size wasn't varied for this case.", "These are calculated steps on ideal slabs, and no forecast of whether or where a film grows, even where the methods agree. A rule that we built on such steps called 22 of 50 published cases of selective deposition rightly (44%), where always saying “no selectivity” gets 25."], "on_the_full_layer": {"the_layer_alone": {"room_above_the_roomiest_site_Å": 3.0, "work_function_eV": 3.19, "dipole_e_Å": -0.67}, "binding": {"value": {"quantity": "adsorption energy of the whole precursor, which is negative where it binds", "eV": {"r²SCAN+rVV10": -0.58, "optB88-vdW": -0.68, "rev-vdW-DF2": -0.36}, "agreement": "The slab's 3 methods with dispersion agree on the sign, and span 0.32 eV, or 55% of r²SCAN+rVV10's value."}, "held_by": "bonding of its O to the face's Ti", "shortest_distances_Å": {"its O to the face's Ti": 2.51}, "height_of_its_Ru_above_the_undisturbed_layer's_highest_heavy_atom_Å": 0.5, "bader_charge_of_the_bound_molecule_e": -0.05}, "reactions": [{"sort": "scission of its Ru–CO bond", "equation": "Ru(chd)(CO)₃ → Ru(chd)(CO)₂* + CO*"}, {"sort": "scission of one of its C–H bonds on the face's metal atoms", "equation": "Ru(chd)(CO)₃ → C₉H₇O₃Ru* + H*, by C–H scission, on the face's metal atoms", "outcome": "Its products didn't keep their bonds as DFT relaxed them."}], "not_searched": ["No attack on the inhibitor was searched, since none of the usual sorts suits it and this precursor.", "The clean face's reaction Ru(chd)(CO)₃ → C₉H₇O₃Ru* + H*, by C–H scission, with the H going to the face's N wasn't searched here.", "The clean face's reaction Ru(chd)(CO)₃ → RuC₉H₈O₃*, with new covalent bonds wasn't searched here."], "rates": {"celsius": [150, 250, 350], "gas_pressure_Pa": 10, "log10_collisions_with_a_site_per_second": [4.2, 4.2, 4.1], "the_whole_molecule": {"vibrations": "estimated", "entropy_of_adsorption_J_per_mol_K_at_250_C_and_1_bar": -209, "desorption": {"log10_rate_constant_per_second": {"r²SCAN+rVV10": [12.8, "at once", "at once"], "rev-vdW-DF2": ["at once", "at once", "at once"], "optB88-vdW": [11.6, 13.0, "at once"]}}, "log10_share_of_sites_taken_if_it_did_not_react": {"r²SCAN+rVV10": [-8.6, -9.8, -10.6], "rev-vdW-DF2": [-11.2, -12.0, -12.4], "optB88-vdW": [-7.4, -8.9, -9.8], "spread": [3.8, 3.1, 2.6]}}, "reactions": [{"equation": "Ru(chd)(CO)₃ → Ru(chd)(CO)₂* + CO*"}]}}, "on_the_layer_with_one_molecule_missing": {"the_layer_alone": {"room_above_the_roomiest_site_Å": 3.6, "work_function_eV": 3.14, "dipole_e_Å": -0.61}, "binding": {"value": {"quantity": "adsorption energy of the whole precursor, which is negative where it binds", "eV": {"r²SCAN+rVV10": -0.93, "optB88-vdW": -1.04, "rev-vdW-DF2": -0.72}, "agreement": "The slab's 3 methods with dispersion agree on the sign, and span 0.32 eV, or 34% of r²SCAN+rVV10's value."}, "held_by": "bonding of its O to the face's Ti", "shortest_distances_Å": {"its O to the face's Ti": 2.27}, "height_of_its_Ru_above_the_undisturbed_layer's_highest_heavy_atom_Å": 0.1, "bader_charge_of_the_bound_molecule_e": -0.08}, "reactions": [{"sort": "scission of its Ru–CO bond", "equation": "Ru(chd)(CO)₃ → Ru(chd)(CO)₂* + CO*"}, {"sort": "scission of one of its C–H bonds on the face's metal atoms", "equation": "Ru(chd)(CO)₃ → C₉H₇O₃Ru* + H*, by C–H scission, on the face's metal atoms", "outcome": "Its products didn't keep their bonds as DFT relaxed them."}], "not_searched": ["No attack on the inhibitor was searched, since none of the usual sorts suits it and this precursor.", "The clean face's reaction Ru(chd)(CO)₃ → C₉H₇O₃Ru* + H*, by C–H scission, with the H going to the face's N wasn't searched here.", "The clean face's reaction Ru(chd)(CO)₃ → RuC₉H₈O₃*, with new covalent bonds wasn't searched here."], "rates": {"celsius": [150, 250, 350], "gas_pressure_Pa": 10, "log10_collisions_with_a_site_per_second": [4.2, 4.2, 4.1], "the_whole_molecule": {"vibrations": "estimated", "entropy_of_adsorption_J_per_mol_K_at_250_C_and_1_bar": -202, "desorption": {"log10_prefactor_per_second_at_250_C": 18.5, "arrhenius_activation_energy_eV_at_250_C": {"r²SCAN+rVV10": 0.85, "rev-vdW-DF2": 0.65, "optB88-vdW": 0.97}, "log10_rate_constant_per_second": {"r²SCAN+rVV10": [8.3, 10.3, 11.6], "rev-vdW-DF2": [10.8, 12.3, "at once"], "optB88-vdW": [6.9, 9.1, 10.6], "spread": [3.9, 3.2, null]}}, "log10_share_of_sites_taken_if_it_did_not_react": {"r²SCAN+rVV10": [-4.1, -6.1, -7.5], "rev-vdW-DF2": [-6.6, -8.1, -9.1], "optB88-vdW": [-2.7, -5.0, -6.5], "spread": [3.9, 3.1, 2.6]}}, "reactions": [{"equation": "Ru(chd)(CO)₃ → Ru(chd)(CO)₂* + CO*"}]}}, "run_times": ["annealing of the layer with the learned potential PET-MAD and D3(BJ), 2 runs (220 to 235 atoms): 536 to 1,223 s each on 16 vCPUs (AMD EPYC, Intel Xeon).", "search for the precursor's poses on the layer with the learned potential PET-MAD and D3(BJ), 2 runs (241 to 256 atoms): 1,293 to 1,750 s each on 16 vCPUs (AMD EPYC, Intel Xeon).", "search for the precursor's reaction in the layer with the learned potential PET-MAD and D3(BJ), 4 runs (241 to 256 atoms): 2,466 to 8,100 s each on 16 vCPUs (AMD EPYC, Intel Xeon).", "r²SCAN+rVV10 relaxation of a molecule in the DFT code, with the learned potential PET-MAD choosing the steps (21 atoms): 39 s on 8 vCPUs (AMD EPYC).", "r²SCAN+rVV10 single point of a molecule in the DFT code, with a search for lower electronic states (21 atoms): 40 s on 8 vCPUs (AMD EPYC).", "r²SCAN+rVV10 relaxation, with the learned potential PET-MAD choosing the steps, 5 runs (256 atoms): 410 to 1,156 s each on 32 vCPUs (Intel Xeon).", "anneals by molecular dynamics, and relaxations with a learned potential, and not DFT, 6 runs (241 to 256 atoms): 90 to 242 s each on one shared H100.", "r²SCAN+rVV10 single point, with a search for lower electronic states, 5 runs (241 to 256 atoms): 598 to 3,417 s each on 32 vCPUs (AMD EPYC, Intel Xeon).", "r²SCAN+rVV10 relaxation, with the learned potential PET-MAD choosing the steps, 8 runs (220 to 241 atoms): 100 to 3,102 s each on 16 vCPUs (AMD EPYC, Intel Xeon).", "r²SCAN+rVV10 single point, with a search for lower electronic states, 4 runs (220 to 241 atoms): 1,139 to 5,945 s each on 16 vCPUs (AMD EPYC, Intel Xeon).", "r²SCAN+rVV10 search for a saddle in the DFT code, with the learned potential PET-MAD choosing the steps, 3 runs (256 atoms): 2,970 to 6,122 s each on 32 vCPUs (AMD EPYC, Intel Xeon).", "rev-vdW-DF2 single point, with a search for lower electronic states, 4 runs (220 to 241 atoms): 363 to 1,265 s each on 16 vCPUs (AMD EPYC, Intel Xeon).", "optB88-vdW single point, with a search for lower electronic states, 4 runs (220 to 241 atoms): 603 to 2,585 s each on 16 vCPUs (AMD EPYC, Intel Xeon).", "rev-vdW-DF2 single point of a molecule in the DFT code, with a search for lower electronic states (21 atoms): 34 s on 8 vCPUs (AMD EPYC).", "optB88-vdW single point of a molecule in the DFT code, with a search for lower electronic states (21 atoms): 30 s on 8 vCPUs (AMD EPYC).", "rev-vdW-DF2 single point, with a search for lower electronic states, 4 runs (241 to 256 atoms): 299 to 1,414 s each on 32 vCPUs (Intel Xeon).", "optB88-vdW single point, with a search for lower electronic states, 4 runs (241 to 256 atoms): 391 to 2,402 s each on 32 vCPUs (AMD EPYC, Intel Xeon).", "r²SCAN+rVV10 search for a saddle in the DFT code, with the learned potential PET-MAD choosing the steps, 2 runs (241 atoms): 5,221 to 7,693 s each on 16 vCPUs (Intel Xeon).", "a run of the DFT code that needed more memory (241 atoms): 799 s on 16 vCPUs (AMD EPYC)."]}